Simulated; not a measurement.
{"step": "CFO* → CF* + O*", "face": "W(110)", "about": "Part of a network of reactions for the thermal atomic layer deposition of W on itself. The slab was cut from the crystal at rev-vdW-DF2's lattice (a = 3.172 Å), and is 6.7 Å thick, with its lowest 50% of atoms held. In rev-vdW-DF2's tests of this slab with Cl, CO and an adatom, a finer k-mesh than the energies' moved an energy of adsorption by up to 0.04 eV (2.1%), a wider cell (where the site was the same) by 0.010 eV (0.5%), and more held layers by 0.02 eV (0.8%), where the percentages are of those energies' mean size.", "method": "Plane-wave PAW DFT in our DFT code. rev-vdW-DF2 made the structures and vibrations, from starts that learned potentials proposed, and r²SCAN+rVV10, optB88-vdW and RPBE are single points on those structures. optB88-vdW is close kin to rev-vdW-DF2, so their agreement shows little, and RPBE has no dispersion, so it binds large fragments too weakly. A star marks what is adsorbed. Each fragment is alone in its cell on a clean face, where a film that grows is crowded and rough. Energies are electronic, with no zero-point energy unless they say so. The slab is W64, with its lowest 32 atoms held, in a cell of 1.14 nm² by 22.5 Å, with a dipole correction. Its k-mesh is 3×3 for structures and 3×3 for energies, which are extrapolated from a Gaussian smearing of 0.2 eV. Each energy had a search for lower electronic states. rev-vdW-DF2's also tested for a magnet, and the other methods have spin only where it found one. Wavenumbers are with the slab held still, so by the reduced mass the stretch of a bond to one of its atoms is too low, by up to about half where that atom is much the lighter. Reactants and products are each at their lowest found, and apart, from runs that aren't among those timed here. Atoms count as bonded within 1.22 times the sum of their covalent radii plus 0.1 Å, and hollows of different stacking aren't told apart.", "search": "The learned potential PET-MAD began 18 scans and 40 guesses with the bonds half made, and refined the lowest, which it also tried at 24 other places. Another learned potential climbed from 32 copies of the lowest tops. DFT tried 2 of the lowest paths, and a lower one may exist. Moves between sites and conformers are taken to be faster than the step. One calculator jumped between all these structures, which is the likely cause of any warning on its trajectory's energy.", "known_errors": ["Against 15 barriers of small molecules on Ru, Rh, Ir and NiAl, derived from measurements (three are those of functionals that match molecular beams, one of them RPBE), the mean absolute error was 0.41 eV (46% of the mean size) in rev-vdW-DF2, 0.50 (55%) in r²SCAN+rVV10, 0.35 (39%) in optB88-vdW and 0.16 (18%) in RPBE. On average rev-vdW-DF2 put the 7 from the gas 0.56 eV (77%) too low, the 5 splittings on the surface 0.29 eV (31%) too low and the 3 recombinations 0.28 eV (22%) too high. In rev-vdW-DF2, 29 differences between them of over 0.2 eV (0.87 on average) were 58% off, and 86% had the right sign. So rev-vdW-DF2 missed our pass mark (0.2 eV and 25%, with differences under 50% off and 85% right in sign). RPBE met it. Trends between faces are barely tested. No measured case had a halogen, a precursor or a large ligand, or was on Mo or a silicide.", "A random 162 steps were searched again on PET-MAD alone, about three times as hard and from another seed. In rev-vdW-DF2 its top was over 0.1 eV lower (about 14% of a typical barrier) in 24, and that much higher in 11. Only 10 of the lower ones were converged saddles that lead to the products, and those were at most 0.5 eV lower.", "As a test of the program alone, VASP made r²SCAN+rVV10 single points on the same structures for 1099 steps of smaller fragments without spin. Its barriers differed from our DFT code's by a mean 0.004 eV (0.6% of their mean size), and by at most 0.03."], "outcome": "The top is a saddle that was converged on DFT's forces, with a negative curvature along its mode. DFT relaxations from its two sides gave the structures before and after it. Those could stop at 0.05 eV/Å, so either may be a shelf and no true minimum.", "top_above_the_reactants_eV": {"rev-vdW-DF2": 0.24, "r²SCAN+rVV10": 0.25, "optB88-vdW": 0.23, "RPBE": 0.26, "range": "0.03 eV, 12% of their mean size (0.02 eV without RPBE)"}, "reaction_energy_eV": {"rev-vdW-DF2": -1.73, "r²SCAN+rVV10": -1.89, "optB88-vdW": -1.74, "RPBE": -1.72, "range": "0.17 eV, 10% of their mean size (0.16 eV without RPBE)", "signs": "agree"}, "rates": {"about": "By transition-state theory, at kT/h over the highest in free energy of the top and the two sides, with no tunnelling, diffusion or count of equivalent paths. Where two fragments meet, a constant is per site, and is to be multiplied by both coverages. The adsorbate's atoms vibrate harmonically on a rigid slab, with imaginary modes and those under 50 cm⁻¹ raised to that, which understates the entropy of what is loosely bound.", "°C": [200, 300, 400], "forward": {"rev-vdW-DF2_zero_point_change_to_the_top_eV": -0.05, "rev-vdW-DF2_prefactor_over_the_top_at_300_°C_per_s": "8.8e+12", "log10_rate_constant_per_s": {"rev-vdW-DF2": [10.8, 11.2, 11.5], "r²SCAN+rVV10": [10.7, 11.2, 11.5], "optB88-vdW": [10.9, 11.3, 11.6], "RPBE": [10.6, 11.0, 11.4], "range": [0.3, 0.3, 0.2], "range_without_RPBE": [0.2, 0.1, 0.1]}}, "backward": {"rev-vdW-DF2_zero_point_change_to_the_top_eV": -0.02, "rev-vdW-DF2_prefactor_over_the_top_at_300_°C_per_s": "9.0e+12", "log10_rate_constant_per_s": {"rev-vdW-DF2": [-7.9, -4.2, -1.6], "r²SCAN+rVV10": [-9.6, -5.7, -2.9], "optB88-vdW": [-7.8, -4.2, -1.6], "RPBE": [-8.0, -4.3, -1.7], "range": [1.8, 1.5, 1.3], "range_without_RPBE": [1.8, 1.5, 1.3]}}}, "in_rev-vdW-DF2": {"apart": {"CFO*": "O to 2 W; C to 3 W", "CF*": "C to 4 W", "O*": "O to 3 W"}, "along_the_path": {"before": {"eV_against_the_top_on_the_structures_mesh": -0.25, "parting_O1–C2_Å": 1.4, "bonded": "O to 2 W; C to 3 W"}, "top": {"eV_against_the_top_on_the_structures_mesh": 0.0, "parting_O1–C2_Å": 1.74, "bonded": "O to 3 W; C to 3 W"}, "after": {"eV_against_the_top_on_the_structures_mesh": -1.97, "parting_O1–C2_Å": 3.33, "bonded": "O to 3 W; C to 4 W"}}, "at_the_top": {"bonds_to_the_slab_Å": {"O1–W(s)": [2.05, 2.09, 2.53], "C2–W(s)": [2.12, 2.13, 2.65]}, "own_bonds_Å": {"O1–C2": 1.74, "C2–F3": 1.33}, "bader_charge_e": -1.45, "bader_charges_e": {"O1": -0.98, "C2": 0.16, "F3": -0.63}, "work_function_eV": {"clean": 5.02, "with_it": 5.17}, "d_band_centre_of_the_bonded_atoms_when_clean_eV": 0.0, "largest_move_of_a_slab_atom_Å": 0.1, "wavenumbers_cm-1": "419i 100 167 206 317 394 425 568 1127", "structure_Å": "O1 0.00 0.00 1.43; C2 -0.87 1.50 1.56; F3 -0.95 1.63 2.88; W(s) -1.40 -0.63 0.08; W(s) 1.42 -0.62 0.04; W(s) 0.52 2.05 0.05; W(s) -2.31 1.95 0.06"}}, "run_times": ["a search for a fragment's poses with the learned potential PET-MAD (67 atoms): 339 s on 16 vCPUs (Intel Xeon).", "a search for a step's saddles with the learned potential PET-MAD (67 atoms): 805 s on 16 vCPUs (AMD EPYC).", "rev-vdW-DF2 search for a saddle and its ends in our DFT code, with the learned potential PET-MAD choosing the steps (67 atoms): 1,274 s on 16 vCPUs (AMD EPYC).", "rev-vdW-DF2 relaxation of a slab in our DFT code (64 atoms): 78 s on 16 vCPUs (Intel Xeon).", "rev-vdW-DF2 single point on a slab in our DFT code, with a search for lower electronic states, 3 runs (64 to 67 atoms): 35 to 435 s each on 16 vCPUs (AMD EPYC).", "r²SCAN+rVV10 single point on a slab in our DFT code, with a search for lower electronic states, 2 runs (64 to 67 atoms): 138 to 196 s each on 16 vCPUs (AMD EPYC, Intel Xeon).", "optB88-vdW single point on a slab in our DFT code, with a search for lower electronic states, 2 runs (64 to 67 atoms): 47 to 75 s each on 16 vCPUs (AMD EPYC).", "RPBE single point on a slab in our DFT code, with a search for lower electronic states, 2 runs (64 to 67 atoms): 36 to 61 s each on 16 vCPUs (AMD EPYC).", "searches for saddles and their ends with a learned potential, and not DFT (67 atoms): 12 s on one shared H100.", "rev-vdW-DF2 force constants of an adsorbate by finite differences in our DFT code (67 atoms): 780 s on 16 vCPUs (AMD EPYC)."]}